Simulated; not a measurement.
{"formula": "ScMnRh2", "space_group": "Fm-3m", "property": "Bader charges", "method": {"name": "r²SCAN, with Bader's analysis of the density", "program": "our DFT code", "known_error": "In our tests on over 100 crystals, our DFT code's and VASP's mean charges of an element differed by 0.01 e in the median, and by about 0.3 e at most, in perchlorates, where our DFT code's match a calculation with all the electrons."}, "notes": ["A Bader charge is not an oxidation state: in a salt it's usually smaller, and in an alloy it also counts how the atoms share the space.", "Our own script averages the atoms' charges, and gives any maximum of the density on a bond between two like atoms of a non-metal or metalloid to those atoms.", "Electrons between the atoms, as in an electride, count as an atom's unless the density has a maximum there.", "The remaining notes are on the crystal's structure and ground state.", "r²SCAN can give a metal moments that are too large, or that the real one lacks, and can choose the wrong order."], "structure": {"cell": {"a": 6.244}, "sites": [["Sc", "4a", 0, 0, 0], ["Mn", "4b", 0.5, 0.5, 0.5], ["Rh", "8c", 0.25, 0.25, 0.25]], "relaxed_in": "r²SCAN", "starting_structure": "a calculated one from the Open Quantum Materials Database"}, "values": {"mean_charges_e": {"Sc": 1.58, "Mn": 0.69, "Rh": -1.13}, "mean_basin_volumes_Å3": {"Sc": 9.5, "Mn": 11.7, "Rh": 19.8}}, "ground_state": {"method": "r²SCAN", "program": "our DFT code", "energy_above_hull_meV_per_atom": 14, "magnetic_order": "ferromagnetic"}, "notes_on_the_results": {"notes": ["The remaining notes are on the crystal's structure and ground state.", "The crystal lies 14 meV per atom above another structure of this formula, one from OQMD in space group P4/mmm."]}, "run_times": {"this_property": ["Our DFT code, r²SCAN single point with Bader charges (4 atoms, 16×16×16 k-mesh, spin-polarised): 65 s on 4 vCPUs (Intel Xeon)."]}}